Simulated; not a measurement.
{"formula": "Ag3Au3Sn2", "space_group": "C2/m", "property": "optical response and colour of a metal", "method": {"name": "r²SCAN", "program": "dft", "known_error": "In our tests on 21 metals, its reflectance near 633 nm missed the measured one by 4 percentage points in the median, but by 19 to 28 in copper, TiN and AuAl₂, and in an earlier test by 38 in VN."}, "notes": ["The spectrum is that of independent particles, without local fields or spin–orbit coupling. The free electrons' damping isn't calculated, but taken as 0.1 eV. The transitions between bands are smeared by 0.1 eV, and their lifetimes, which would smooth peaks and dips, are left out.", "A reflectance is a flat surface's at normal incidence, and the colour is that of its mirror reflection in daylight. They and ε are means over polarisations. The film is free-standing and has that mean ε, and the sunlight is AM1.5G. The sphere is far smaller than the wavelength, and a value for a range is a mean over photon energy.", "r²SCAN puts the filled d bands of Ag and Au too high, so any transitions from them begin too low, in a true metal by some tenths of an eV.", "The lowest plasmon is taken as the first energy at which ε₁ rises through zero with an ε₂ under 2, or under 5 if that zero is sharp. The strongest peak of energy loss can lie far higher. Over 8 eV ε₁ often grazes zero, so the plasmon can be many eV wide, and another zero could have counted. Its energy hasn't been tested against measurement.", "The remaining notes are on the crystal's structure and ground state.", "The crystal's structure is within 0.1 Å of space group Immm."], "values": {"unscreened_plasma_energy_of_free_electrons_eV": 6.62, "least_unscreened_plasma_energy_over_polarisations_eV": 6.43, "polarisation_of_plasmon_and_onset": "none, as they are those of the mean ε", "lowest_plasmon_eV": 9.88, "interband_onset_eV": null, "reflectance_percent": {"450 nm": 68, "550 nm": 70, "633 nm": 69, "650 nm": 70}, "permittivity_at_633_nm": {"ε1": -14, "ε2": 20}, "interband_ε2": {"0.5 eV": 92, "0.75 eV": 56, "1 eV": 37, "1.25 eV": 33, "1.5 eV": 26, "2 eV": 19, "3 eV": 9.5, "5 eV": 4.2}, "plasmonic_quality_−ε1/ε2_at_633_nm": 0.72, "colour_CIELAB": {"L*": 87, "a*": 0, "b*": 1, "C*": 1}, "sunlight_absorbed_by_an_opaque_piece_percent": 26, "daylight_through_a_10_nm_film_percent": 21, "width_of_hyperbolic_range_eV": 0.0, "absorption_of_a_small_sphere_in_water_um2_per_um3": {"400 to 700 nm": 14, "700 to 1350 nm": 3.4}, "mean_interband_ε2_from_800_to_2500_nm": 45}, "structure": {"cell": {"a": 12.66, "b": 5.158, "c": 5.162, "beta": 113.91}, "sites": [["Ag", "2a", 0, 0, 0], ["Ag", "4i", 0.1188, 0, 0.617], ["Au", "2d", 0, 0.5, 0.5], ["Au", "4i", 0.3753, 0, 0.8745], ["Sn", "4i", 0.2531, 0, 0.2509]], "relaxed_in": "r²SCAN", "starting_structure": "a calculated one from the Alexandria database"}, "ground_state": {"method": "r²SCAN", "program": "dft", "energy_above_hull_meV_per_atom": 98, "magnetic_order": "none"}, "notes_on_the_results": {"notes": ["The free electrons' plasma energy is 6.62 eV (6.8 along c, 6.6 along b and 6.4 perpendicular to the bc plane). With the transitions between bands, the lowest plasmon lies at 9.88 eV, where the mean ε₁ rises through zero and ε₂, with the free electrons' part, is 1.8.", "The mean ε₂ of the transitions between bands is already over 1 at 0.3 eV, the lowest energy that is looked at, so no onset is given. A clear window, in which it stays under 1 just above the plasmon, is looked for only where the plasmon lies under 5 eV.", "At 633 nm, by axis, ε is −19 + 18i along b, −19 + 21i along c and −3.9 + 20i perpendicular to the bc plane. Depending on the polarisation, the reflectance runs from 58 to 76%, a contrast of 18 points.", "The absorption of a small sphere of it in water has no strong, clear peak between 0.5 and 5 eV, but rises to 116 μm² per μm³ by 5 eV. The sphere's plasmon needs ε₁ near −3.5 and a small ε₂."]}, "run_times": {"this_property": ["r²SCAN single point with independent-particle optics (8 atoms, 392 k-points, 196-point k-mesh for the optics, 117 bands, k·p interpolation between the k-points): 2.1 min on 4 vCPUs (AMD EPYC)."]}}